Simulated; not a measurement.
{"formula": "SrCuSbSe3", "space_group": "P2_1/m", "property": "band gap", "method": {"name": "HSE06, without phonons or spin–orbit coupling, but for the values that name the coupling", "program": "dft", "known_error": "In our tests on 80 compounds of Cu or Ag, HSE06 missed the measured gap by 0.35 eV on average, and was usually too narrow."}, "notes": ["HSE06's band edges were sought on its k-mesh, at points where the ground state's bands lie at or near their edges, and where its own levels pointed to a narrower gap. So a place that symmetry doesn't fix is usually taken from those bands, and is only rough.", "The change that spin–orbit coupling makes to the gap is from HSE06 made self-consistent with it.", "Coordinates of k are in the reciprocal axes of the conventional cell."], "structure": {"cell": {"a": 8.588, "b": 4.071, "c": 8.912, "beta": 103.3}, "sites": [["Sr", "2e", 0.1812, 0.25, 0.2443], ["Cu", "2e", 0.0721, 0.25, 0.5773], ["Sb", "2e", 0.6677, 0.25, 0.158], ["Se", "2e", 0.1061, 0.25, 0.8689], ["Se", "2e", 0.5652, 0.25, 0.8278], ["Se", "2e", 0.7793, 0.25, 0.4837]], "relaxed_in": "r²SCAN+rVV10", "starting_structure": "a calculated one from the Alexandria database"}, "values": {"band_gap_eV": 1.39, "gap_type": "indirect", "valence_top_at": "zone-boundary point k = (0, 0, 0.5)", "conduction_bottom_at": "zone-boundary point k = (0.5, 0, 0)", "least_direct_gap_eV": 1.44, "least_direct_gap_at": "near k = (0.52, 0, −0.14)", "band_gap_with_spin_orbit_eV": 1.29, "least_direct_gap_with_spin_orbit_eV": 1.32}, "ground_state": {"method": "r²SCAN+rVV10", "program": "dft", "energy_above_hull_meV_per_atom": 49, "band_gap_eV": 0.76, "band_gap_with_spin_orbit_eV": 0.68, "magnetic_order": "none"}, "run_times": {"this_property": ["HSE06 single point with band energies, 2 runs (12 atoms): 25 s (12 k-points, bands at 3 k-points) and 72 s (48 k-points, bands at 4 k-points) on 16 vCPUs (AMD EPYC).", "HSE06+SOC single point with band energies (12 atoms, 12 k-points, bands at 3 k-points): 1.9 min on 32 vCPUs (AMD EPYC).", "Together these used 85 vCPU-minutes."]}}